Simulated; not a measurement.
{"formula": "NiFe5O8", "space_group": "C2/m", "property": "magnetocrystalline anisotropy and orbital moments", "method": {"name": "r²SCAN with spin–orbit coupling, by second variation with a local stand-in for r²SCAN's exchange–correlation kernel in the spins' response", "program": "dft", "known_error": "On insulators with first-row d³ or high-spin d⁵ ions in our tests, it missed the measured anisotropy by up to 0.35 meV per magnetic atom."}, "notes": ["The finest k-mesh has 2,352 points, with 90 empty bands and a smearing of 0.1 eV.", "The remaining notes are on the crystal's structure and ground state.", "In our tests on oxides, the gap in r²SCAN with a U missed measured ones by 0.5 eV on average, and was about as often too wide as too narrow.", "r²SCAN+U can choose the wrong magnetic order, or give one to a crystal that really has none.", "With a U, an order of the d orbitals can distort a crystal far more than it really does."], "caution": "Some of these results are doubtful; see the notes after them.", "structure": {"cell": {"a": 10.283, "b": 5.962, "c": 5.895, "beta": 124.98}, "sites": [["Ni", "2a", 0, 0, 0], ["Fe", "2c", 0, 0, 0.5], ["Fe", "4f", 0.25, 0.25, 0.5], ["Fe", "4i", 0.38, 0, 0.1292], ["O", "4i", 0.2468, 0, 0.2603], ["O", "4i", 0.2522, 0, 0.7374], ["O", "8j", 0.0107, 0.244, 0.2602]], "relaxed_in": "r²SCAN+U (U = 2.4 eV on Ni and 2.5 eV on Fe)", "starting_structure": "a calculated one from the Materials Project"}, "values": {"anisotropy_constant_MJ_per_m3": null}, "ground_state": {"method": "r²SCAN+U", "program": "dft", "energy_above_hull_meV_per_atom": 0, "magnetic_order": "ferrimagnetic"}, "notes_on_the_results": {"notes": ["None of the figures below is given as a value, since r²SCAN loses the gap that the crystal has in its ground state.", "Spin–orbit coupling is added to the collinear state by second variation. In r²SCAN the spin moments within atomic spheres are Ni 1.58, Fe3 −3.57, Fe2 3.72, Fe1 3.65, O2 0.08, O3 0.05, O1 0.08 μB. This calculation leaves out the U, so its moments and gap differ from the ground state's. The net spin moment gives μ₀M = 0.47 T. The magnetic atoms are taken to be those of Ni, Fe3, Fe2 and Fe1.", "The easiest direction comes out as [−0.71 0 1]. Spins along b cost 0.054 meV per magnetic atom more, and along [0.54 0 1], the hardest, 0.100. The barrier between the first two is K = 0.349 MJ/m³, to within about 0.011 from the k-points and their smearing.", "Orbital moments within atomic spheres, in second variation, with the spins along [−0.71 0 1] and then along b, and positive where parallel to the atom's spin: Ni 0.077 and 0.076; Fe3 0.014 and 0.014; Fe2 0.024 and 0.026; Fe1 0.041 and 0.020 μB.", "In the calculated order, spins are parallel out to 2.98 Å, and opposed in all of the Fe2–Fe3 pairs at 3.46 Å and in all of the Fe3–Ni pairs at 3.47 Å. An element's sites are numbered as they come in the structure. The real crystal's pattern can be another.", "The remaining notes are on the crystal's structure and ground state.", "The crystal's relaxation began in space group R-3m with 14 atoms in the primitive cell, and didn't keep that symmetry."]}, "run_times": {"this_property": ["r²SCAN single point with force-theorem magnetic anisotropy, 3 runs (14 atoms, spin-polarised): from 2.6 min (5×5×5 k-mesh) to 5.8 min (294 k-points, 2,352-point k-mesh for the non-self-consistent bands) on 16 vCPUs (AMD EPYC), summing to 12 min.", "pymatgen, Ewald sums of magnetic dipoles: 1 s on 4 vCPUs (Intel Xeon).", "Together these used 3.3 vCPU-hours."]}}